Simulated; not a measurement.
{"formula": "C26H18Cl6FeN10S2", "space_group": "P-1", "property": "orbital make-up of the electronic states", "method": {"name": "r²SCAN+rVV10, with Löwdin's projections of the states", "program": "our DFT code", "known_error": "In our tests on 61 crystals, our DFT code and VASP agreed within 0.05 eV on a centre and 1 point on a share nine times in ten, but another choice of orbitals often changes a share by 10 to 60% of itself, and typically moves a centre by 0.1 eV, or by 0.3 for an early metal's d and 0.7 for a metal's p."}, "notes": ["Our DFT code projects the states on free atoms' orbitals, made orthogonal by Löwdin's method, and our own script averages over energy, so counts and shares are approximate.", "A shell's centre is the mean energy of the middle 80% of its filled states, over all its element's atoms, and its marks are the means around their 10% and 90% points. Its count includes its share of the bonds, so a formally empty shell has one too.", "What a shell has below the lowest energy that is counted, as in the 2s bands of N, O and F, is left out, so its count can be short.", "Energies are from the valence-band top, and states are counted down to −12 eV. A shell may have gaps between its marks, so its centre is a mean and needn't be a level. Weight in a distant band can pull a mark far out, and the centre too.", "The shares of the highest filled and the lowest empty state are means over any states that are degenerate with them. Those within 0.3 eV can differ, since a flatter band nearby can outweigh that state.", "The rest of the states lies in shells that aren't named, such as most elements' outer s, or in no orbital, as between the atoms. Most metals' empty p shells aren't projected on, so their neighbours' counts and shares take in part of that weight."], "caution": "The crystal's structure or ground state is in some doubt; see the notes after the results.", "structure": {"cell": {"a": 8.327, "b": 8.174, "c": 11.272, "alpha": 87.06, "beta": 83.21, "gamma": 75.42}, "sites": [["Fe", "1a", 0, 0, 0], ["C", "2i", 0.0945, 0.2549, 0.8112], ["C", "2i", 0.0857, 0.1555, 0.213], ["C", "2i", 0.1881, 0.1705, 0.2983], ["C", "2i", 0.2483, 0.4511, 0.0851], ["C", "2i", 0.2927, 0.7629, 0.5514], ["C", "2i", 0.3089, 0.5143, 0.1805], ["C", "2i", 0.2957, 0.9511, 0.1152], ["C", "2i", 0.3521, 0.3315, 0.0117], ["C", "2i", 0.3369, 0.8427, 0.0145], ["C", "2i", 0.3495, 0.0691, 0.2917], ["C", "2i", 0.4047, 0.9579, 0.1984], ["C", "2i", 0.4709, 0.4552, 0.2029], ["C", "2i", 0.481, 0.7284, 0.9655], ["N", "2i", 0.0609, 0.1673, 0.8913], ["N", "2i", 0.1361, 0.0475, 0.123], ["N", "2i", 0.2131, 0.8425, 0.947], ["N", "2i", 0.2653, 0.7365, 0.8587], ["N", "2i", 0.4281, 0.6662, 0.8696], ["H", "2i", -0.0403, 0.2334, 0.2156], ["H", "2i", 0.1186, 0.4989, 0.0702], ["H", "2i", 0.1401, 0.2613, 0.3685], ["H", "2i", 0.2271, 0.6101, 0.2373], ["H", "2i", 0.292, 0.6838, 0.6318], ["H", "2i", 0.3067, 0.283, 0.9383], ["H", "2i", 0.4313, 0.0757, 0.3581], ["H", "2i", 0.47, 0.1234, 0.809], ["H", "2i", 0.528, 0.4997, 0.2721], ["S", "2i", 0.1381, 0.3805, 0.7022], ["Cl", "2i", 0.1512, 0.7141, 0.4614], ["Cl", "2i", 0.2306, 0.9761, 0.5951], ["Cl", "2i", 0.4991, 0.7169, 0.4759]], "relaxed_in": "r²SCAN+rVV10", "starting_structure": "a measured one from the Crystallography Open Database"}, "values": {"filled_shells": {"Fe 3d": {"electrons_per_atom": 6.5, "centre_eV": -1.1, "lower_mark_eV": -5.7, "upper_mark_eV": 0.0}, "C 2p": {"electrons_per_atom": 2.5, "centre_eV": -6.16, "lower_mark_eV": -9.4, "upper_mark_eV": -2.7}, "N 2p": {"electrons_per_atom": 3.1, "centre_eV": -5.79, "lower_mark_eV": -9.5, "upper_mark_eV": -2.4}, "H 1s": {"electrons_per_atom": 0.6, "centre_eV": -7.09, "lower_mark_eV": -9.7, "upper_mark_eV": -4.5}, "S 3p": {"electrons_per_atom": 4.3, "centre_eV": -2.65, "lower_mark_eV": -6.4, "upper_mark_eV": -0.9}, "Cl 3p": {"electrons_per_atom": 4.9, "centre_eV": -4.35, "lower_mark_eV": -7.8, "upper_mark_eV": -3.0}}, "shares_within_0.3_eV_of_the_valence_band_top_percent": {"Fe 3d": 65, "S 3p": 17, "C 2p": 11, "N 2p": 6, "the rest": 1}, "shares_within_0.3_eV_of_the_conduction_band_bottom_percent": {"C 2p": 69, "N 2p": 25, "Fe 3d": 2, "the rest": 4}, "shares_of_the_highest_filled_state_percent": {"Fe 3d": 69, "S 3p": 15, "C 2p": 9, "N 2p": 5, "the rest": 1}, "shares_of_the_lowest_empty_state_percent": {"C 2p": 66, "N 2p": 30, "S 3p": 1, "the rest": 3}}, "ground_state": {"method": "r²SCAN+rVV10", "program": "our DFT code", "energy_above_hull_meV_per_atom": 353, "magnetic_order": "none"}, "notes_on_the_results": {"notes": ["The remaining notes are on the crystal's structure and ground state.", "The crystal's relaxation moved far from the starting structure.", "Its volume ends 10% smaller than in the measured structure from which it began. The calculation leaves out thermal and zero-point expansion.", "An atom of Fe has a shortest bond of 1.91 Å, against 2.11 in the starting structure. So it may have ended in a lower spin state than the real crystal's, and then the structure, moments and gap aren't the real one's.", "In our tests on crystals of molecules, so narrow a gap in r²SCAN+rVV10 was typically 40 to 50% narrower than HSE06's."]}, "run_times": {"this_property": ["Our DFT code, r²SCAN+rVV10 single point with density of states (63 atoms, 36 k-points, 245-point k-mesh for the density of states): 7.6 min on 16 vCPUs (Intel Xeon)."]}}